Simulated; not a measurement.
{"formula": "K2Cu2NpS4", "space_group": "C2/m", "property": "relaxed structure and formation energy", "method": {"name": "r²SCAN", "program": "dft", "known_error": "On compounds of Pa to Cm in our tests, with or without rVV10, it missed over 50 measured formation enthalpies by 0.07 to 0.08 eV per atom and 147 volumes by 2.2% on average."}, "notes": ["A learned potential took the relaxation's first steps, and DFT finished it. No distortion of lower symmetry was looked for, except any that an order of spins or orbitals brings, so the crystal may be unstable against one.", "The values with spin–orbit coupling rest on a further run, with no atom moved and the spins started along c. All the others leave it out. With Pa to Cm we haven't tested the coupling's effect on the formation energy against measurement, and it can differ much between functionals and between programs.", "The hull is built from a list of measured and predicted phases of these elements, in the same method. Most of those were relaxed by a learned potential and then loosely by DFT, which in a few left the potential's cell as it was.", "In our tests the cohesive energies of 22 transition metals missed by 0.4 eV per atom on average, and a compound carries its elements' errors in proportion.", "In our tests the cohesive energies of Th to Cm missed by up to 1 eV per atom.", "A label such as S1 counts that element's sites, in the structure's order.", "The formation energy is relative to bcc K, fcc Cu, α-Np and orthorhombic S₈.", "Our list of phases has no other structure of this formula, so none was compared.", "A partly filled 5f shell has several states in r²SCAN, and a calculation can end in one that is up to 0.1 eV per atom above the lowest, with another gap and another ranking of the magnetic orders.", "The moments on neptunium are the spins alone, without the orbital moment, which opposes the spin and is usually as large or larger. The real moments on neptunium, and their order, may be quite different, or they may vanish.", "Neptunium has no stable isotope, so this crystal is radioactive.", "r²SCAN can choose the wrong magnetic order, or give one to a crystal that really has none."], "caution": "Some of these results are doubtful; see the notes after them.", "structure": {"cell": {"a": 14.307, "b": 3.946, "c": 7.553, "beta": 109.97}, "sites": [["K", "4i", 0.1361, 0, 0.5631], ["Cu", "4i", 0.3186, 0, 0.0135], ["Np", "2a", 0, 0, 0], ["S", "4i", 0.1997, 0, 0.1716], ["S", "4i", 0.478, 0, 0.2329]], "relaxed_in": "r²SCAN", "before_relaxation": {"source": "a calculated one from the Alexandria database", "space_group": "C2/m", "cell": {"a": 14.352, "b": 3.953, "c": 7.583, "beta": 109.64}, "sites": [["K", "4i", 0.136, 0, 0.5639], ["Cu", "4i", 0.3197, 0, 0.0138], ["Np", "2a", 0, 0, 0], ["S", "4i", 0.1987, 0, 0.171], ["S", "4i", 0.479, 0, 0.2306]]}}, "values": {"formation_energy_eV_per_atom": -1.34, "energy_above_hull_meV_per_atom": 0, "cohesive_energy_eV_per_atom": 4.19, "band_gap_eV": 0.54, "gap_is_direct": false, "least_direct_gap_eV": 0.72, "density_g_per_cm3": 4.73, "volume_Å3_per_atom": 22.26, "magnetic_order": "ferromagnetic", "kind_of_order_is_decided_in_this_method": false, "net_moment_μB_per_formula_unit": 3.0, "formation_energy_with_spin_orbit_eV_per_atom": -1.334, "band_gap_with_spin_orbit_eV": 0.51, "dimensions_of_bonding": 3, "is_polar": false, "nearest_neighbours_Å": {"Cu–S": 2.32, "Np–S": 2.7, "K–S": 3.2}, "neighbours": {"K": "7 S at 3.20 to 3.38 Å", "Cu": "4 S (1 at 2.32, 2 at 2.38 and 1 at 2.39 Å), 2 Cu at 2.74 Å and 2 Np at 3.29 Å [CuS₄ tetrahedron]", "Np": "6 S (2 at 2.70 and 4 at 2.73 Å) and 4 Cu at 3.29 Å [NpS₆ octahedron]", "S1": "3 Cu (2 at 2.38 and 1 at 2.39 Å), 1 Np at 2.70 Å and 3 K (2 at 3.20 and 1 at 3.38 Å)", "S2": "1 Cu at 2.32 Å, 2 Np at 2.73 Å and 4 K (2 at 3.26 and 2 at 3.37 Å)"}, "shortest_distances_of_other_pairs_Å": {"K–Cu": 3.51, "K–K": 3.68, "Np–Np": 3.95}, "lowest_mixture_of_other_formulas": [{"formula": "KCuNpS3", "space_group": "Cmcm", "share_of_atoms": 0.5, "formation_energy_eV_per_atom": -1.548, "structure_is_from": "the Materials Project"}, {"formula": "K3Cu4S4", "space_group": "Pbam", "share_of_atoms": 0.306, "formation_energy_eV_per_atom": -0.815, "structure_is_from": "the Materials Project"}, {"formula": "K2NpS3", "space_group": "C2/m", "share_of_atoms": 0.167, "formation_energy_eV_per_atom": -1.793, "structure_is_from": "Alexandria"}, {"formula": "Cu", "share_of_atoms": 0.028}], "energy_above_that_mixture_meV_per_atom": -18}, "notes_on_the_results": {"notes": ["Through its 4 S, Cu shares edges with 2 Cu and 2 Np, and corners with 2 Cu (Cu–S–Cu 112°) and 1 Np. Through its 6 S, Np shares edges with 4 Cu and 2 Np, and corners with 2 Cu. That count leaves out K.", "The relaxed crystal is itself among the listed phases, one from Alexandria.", "The magnetic order is undecided, since the lowest states are too close to rank with confidence.", "The band gap is indirect, from Γ to the zone-boundary point k = (1, 0, 0). Both edges of the gap belong to the majority spin. The least direct gap within one spin lies at the zone-boundary point k = (1, 0, 0). r²SCAN puts the filled 5f levels of neptunium too high and the empty ones too low, so the real gap may be much wider than r²SCAN's. Here k is in the reciprocal axes of the conventional cell."]}, "run_times": {"relaxation_and_ground_state": ["The learned potential PET-OMat, first guess at the structure, which DFT may not use (9 atoms): 9 s on 4 vCPUs (AMD EPYC).", "r²SCAN single point, 5 runs (9 atoms, spin-polarised): from 94 s (60 k-points) to 2.5 min (160 k-points, light settings) on 4 vCPUs (Intel Xeon), summing to 10 min.", "r²SCAN single point, 12 runs (spin-polarised): from 22 s (18 atoms, 48 k-points, light settings) to 3.4 min (36 atoms, 40 k-points, light settings) on 16 vCPUs, summing to 15 min.", "r²SCAN relaxation (9 atoms, 108 k-points, spin-polarised, 5 steps): 1.8 min on 16 vCPUs (Intel Xeon).", "r²SCAN single point with band energies, 2 runs (9 atoms, 240 k-points, spin-polarised): 48 s (bands at 10 k-points) and 92 s (bands at 182 k-points) on 16 vCPUs (Intel Xeon).", "r²SCAN single point with band energies (9 atoms, 60 k-points, bands at 15 k-points, spin-polarised): 74 s on 4 vCPUs (Intel Xeon).", "r²SCAN+SOC single point with band energies (9 atoms, 60 k-points, bands at 15 k-points): 97 s on 16 vCPUs (Intel Xeon).", "Together these used 6.4 vCPU-hours."]}}